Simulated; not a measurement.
{"formula": "Rb3Cd2Cl2F5", "space_group": "I4/mmm", "property": "refractive index and optical absorption", "method": {"name": "r²SCAN by independent particles, moved to HSE06's gap, without excitons, local fields, phonons or spin–orbit coupling", "program": "dft", "known_error": "In our tests on 54 crystals with direct gaps over 1.2 eV, it missed the refractive index measured below the gap by 3% on average, while Abbe numbers were about a quarter too high, and absorption near the edge was often only half the measured."}, "notes": ["The onsets rest on HSE06's gap, which is too narrow in such halides, and leave out excitons, which lower a real edge and so take back part of that error. In our tests on five, that gap lay from 1.5 eV under the measured edge of absorption to 0.3 above it.", "The remaining notes are on the crystal's structure and ground state.", "The gap of a halide in r²SCAN is typically 25 to 35% too narrow, by our tests."], "values": {"refractive_index_at_long_wavelengths": 1.57, "electronic_permittivity": 2.47, "refractive_index_at_589_nm": 1.59, "refractive_index_at_589_nm_by_polarisation": {"across c": 1.57, "along c": 1.61}, "birefringence_at_long_wavelengths": 0.035, "birefringence_at_589_nm": 0.038, "abbe_number": 57, "onset_of_direct_absorption_at_1_per_μm_eV": 5.84, "onset_above_band_gap_eV": 0.59, "onset_of_direct_absorption_at_10_per_μm_eV": 6.95, "direct_absorption_at_589_nm_per_μm": 0, "efficiency_of_an_ideal_solar_cell_0.5_μm_thick_by_direct_absorption_percent": 0.0}, "structure": {"cell": {"a": 4.514, "c": 24.503}, "sites": [["Rb", "2a", 0, 0, 0], ["Rb", "4e", 0, 0, 0.1685], ["Cd", "4e", 0, 0, 0.4106], ["Cl", "4e", 0, 0, 0.306], ["F", "2b", 0, 0, 0.5], ["F", "8g", 0, 0.5, 0.0859]], "relaxed_in": "r²SCAN", "starting_structure": "a calculated one from the Alexandria database"}, "ground_state": {"method": "r²SCAN", "program": "dft", "energy_above_hull_meV_per_atom": 1, "magnetic_order": "none"}, "notes_on_the_results": {"notes": ["Every transition is moved up by 0.92 eV, which makes the least direct gap 5.34 eV, as in HSE06. The band gap in HSE06 is 5.25 eV, and without phonons nothing is absorbed between the two.", "The transition across r²SCAN's least direct gap, at Γ, is weak: its Kane energy 2|p|²/m is 0.65 eV, as a mean over polarisations (0.98 across c and 0.00 along c). That is summed over the 2 transitions within about 0.03 eV of the lowest. The first transition at that point whose mean Kane energy is 1 eV or more lies 0.56 eV higher.", "Direct absorption that is under 1 per μm, but can still matter in a thick piece, begins at the least direct gap of 5.34 eV.", "Some polarisation reaches 1 per μm at 5.49 eV, and at 5.88 eV all of them do, a spread of 0.38 eV. By axis, it is first reached at 5.49 eV across c and 5.88 eV along c.", "Up to 12 eV, the mean ε₂, smoothed by 0.1 eV, has peaks of 1.4 at 8.2 eV, 2.6 at 9.6 eV and 2.6 at 11.7 eV."]}, "run_times": {"this_property": ["HSE06 single point with band energies (12 atoms, 25 k-points, bands at 5 k-points): 22 s on 16 vCPUs (Intel Xeon).", "r²SCAN single point with independent-particle optics (12 atoms, 72 k-points, 106 bands, k·p interpolation between the k-points): 47 s on 4 vCPUs (Intel Xeon).", "r²SCAN single point with independent-particle optics (12 atoms, 72 k-points, 1 k-point for the optics, 26 empty bands): 13 s on 4 vCPUs (Intel Xeon).", "Together these used 9.9 vCPU-minutes."]}}